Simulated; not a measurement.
{"formula": "MnSc2S4", "space_group": "Fd-3m", "property": "electric field gradients and quadrupole couplings", "method": {"name": "r²SCAN", "program": "dft", "known_error": "In our tests on 74 crystals, none a known magnet or with a U, 83 quadrupole couplings lay typically 10% from the measured ones, but small ones can be far off, and in four salts with nearly degenerate d orbitals Fe's Mössbauer splittings were mostly 1.6 to 3 times too large."}, "notes": ["The gradients are for atoms at rest. Vzz is the tensor's principal value of largest size. A coupling is the size of eQVzz/h, for the isotope's tabulated quadrupole moment Q (Stone, IAEA, INDC(NDS)-0833, 2021).", "The gradients are those of the magnetic state, whose order, uneven filling of the orbitals or slight distortion can give a site a gradient or an asymmetry that the structure's symmetry forbids. Where it makes a site's atoms differ, the largest is given. An NQR line leaves out the hyperfine field of that order, which would split it.", "The remaining notes are on the crystal's structure and ground state.", "r²SCAN can choose the wrong magnetic order, or give one to a crystal that really has none."], "caution": "The crystal's structure or ground state is in some doubt; see the notes after the results.", "values": {"sites": {"Mn": {"Vzz_1e21_V_per_m2": 0.006, "asymmetry": 0.7, "isotope": "55Mn", "quadrupole_coupling_size_MHz": 0.044, "highest_NQR_line_MHz": 0.012}, "Sc": {"Vzz_1e21_V_per_m2": 0.155, "asymmetry": 0.02, "Vzz_axis": "along ⟨111⟩", "isotope": "45Sc", "quadrupole_coupling_size_MHz": 0.827, "highest_NQR_line_MHz": 0.177}, "S": {"Vzz_1e21_V_per_m2": 2.74, "asymmetry": 0.0, "isotope": "33S", "quadrupole_coupling_size_MHz": 4.6, "highest_NQR_line_MHz": 2.3}}}, "structure": {"origin_choice": 2, "cell": {"a": 10.605}, "sites": [["Mn", "8a", 0.125, 0.125, 0.125], ["Sc", "16d", 0.5, 0.5, 0.5], ["S", "32e", 0.2566, 0.2566, 0.2566]], "relaxed_in": "r²SCAN", "starting_structure": "a measured one from the Crystallography Open Database"}, "ground_state": {"method": "r²SCAN", "program": "dft", "energy_above_hull_meV_per_atom": 0, "magnetic_order": "antiferromagnetic"}, "notes_on_the_results": {"notes": ["The remaining notes are on the crystal's structure and ground state.", "Without a U, the gap in r²SCAN of a compound with moments on an open d shell can be several times too narrow."]}, "run_times": {"this_property": ["r²SCAN single point with electric field gradients (28 atoms, 64 k-points, spin-polarised): 17 s on 16 vCPUs (AMD EPYC)."]}}